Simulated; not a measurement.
{"formula": "K2TiSi3O9", "space_group": "R3", "property": "second-order optical susceptibility", "method": {"name": "r²SCAN perturbation theory to third order, for the electrons at low frequency with the ions held", "program": "The DFT code, with our own scripts for the figures over directions", "known_error": "In our tests on 17 crystals with gaps over 1.5 eV in r²SCAN, a main entry was typically 15% from the one measured with infrared light and at worst 3 times it, in NaNO₂, and small entries were far rougher."}, "notes": ["The response has local fields but no excitons, and keeps r²SCAN's own gap, which is about 4.0 eV on its k-mesh, though a mesh can miss the band edges.", "d is half of χ⁽²⁾, in Voigt's notation with x along a and z along c. Symmetry, and Kleinman's at low frequency, gives the entries that aren't listed, and all change sign in the inverted crystal.", "A powder's d is Kurtz and Perry's root mean square over orientations, which ignores phase matching. The largest d is a size, without its sign.", "Miller's ratio is the powder's d over the cube of the mean linear susceptibility.", "The remaining notes are on the crystal's structure and ground state.", "In a wide-gap oxide of Ti, V, Nb, Ta, Mo or W, the gap in r²SCAN is typically 0 to 15% below the measured edge of absorption, by our tests."], "structure": {"cell": {"a": 10.049, "c": 14.774}, "sites": [["K", "3a", 0, 0, 0], ["K", "9b", 0.0054, 0.7733, 0.5002], ["Ti", "3a", 0, 0, 0.2759], ["Ti", "3a", 0, 0, 0.758], ["Si", "9b", 0.0696, 0.3445, 0.3305], ["Si", "9b", 0.1189, 0.35, 0.8298], ["O", "9b", 0.0325, 0.3564, 0.2235], ["O", "9b", 0.045, 0.1763, 0.3516], ["O", "9b", 0.0783, 0.8943, 0.8352], ["O", "9b", 0.0885, 0.3867, 0.7255], ["O", "9b", 0.179, 0.1272, 0.1967], ["O", "9b", 0.1848, 0.092, 0.6827]], "relaxed_in": "r²SCAN", "starting_structure": "a measured one from the Crystallography Open Database"}, "values": {"powder_d_pm_per_V": 1.2, "largest_d_with_pump_and_harmonic_polarised_alike_pm_per_V": 1.78, "light_polarised_for_that_d": "at θ = 77° from z and φ = −2° from x", "d_pm_per_V": {"d11": 1.62, "d33": -0.61, "d31": 0.45, "d22": 0.15}, "refractive_indices_for_light_polarised": {"across c": 1.694, "along c": 1.638}, "miller_ratio_pm_per_V": 0.204}, "ground_state": {"method": "r²SCAN", "program": "dft", "energy_above_hull_meV_per_atom": 5, "magnetic_order": "none"}, "notes_on_the_results": {"notes": ["The remaining notes are on the crystal's structure and ground state.", "The crystal lies 5 meV per atom above another structure of this formula, a measured one (COD 9007381) in space group P6_3/m."]}, "run_times": {"this_property": ["r²SCAN DFPT Raman tensors and χ⁽²⁾ with their ground state (30 atoms, 2×2×2 k-mesh, 3×3×3 k-mesh for the density and further k-points of its own for the field's response): 95 s on 16 vCPUs (AMD EPYC)."]}}